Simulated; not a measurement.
{"formula": "Zr2CoNi3Si4", "space_group": "P-4m2", "property": "magnetic ground state among collinear orders", "method": {"name": "r²SCAN", "program": "dft", "known_error": "On metals of V to Ni other than oxides and halides in our tests, it told rightly whether a magnet has a net moment or is an antiferromagnet in 82 of 96, made strong magnets' net moments 14% too large on average, and gave moments to 13 of 22 that have no magnetic order. Its competing phases and elements may have used any of our builds. Put on one zero, their energies agreed within 0.13 meV per atom in nine of ten, but about one magnetic run in fifty ended in another state."}, "notes": ["The moments are spins alone, and a site's is that within a sphere whose radius is about 0.4 of its atom's shortest bond.", "r²SCAN puts the magnetic metals Cr, Fe and Co too low in energy beside many of their compounds, so one that has been made can seem unstable, most of all where that element is among its competing phases.", "Plain r²SCAN's moments in the antiferromagnetic metals that we tested were about right where the measured ones are large, but 1 to 2 μB too high where those are about 2 μB or less. Plain r²SCAN also gives moments, small or large, to many metals that have no magnetic order."], "caution": "Some of these results are doubtful; see the notes after them.", "values": {"magnetic_order": "antiferromagnetic", "kind_of_order_is_decided_in_this_method": true, "net_moment_μB_per_formula_unit": 0.0, "site_moments_μB": {"Co": [1.05, -1.05]}, "list_of_orders": [{"order": "the ground state's order (spins opposed in all of the Co–Co pairs at 3.81 Å and all at 9.28 Å)", "energy_meV_per_magnetic_atom": -12.3}, {"order": "spins opposed in all of the Co–Co pairs at 3.81 Å and half at 9.28 Å", "energy_meV_per_magnetic_atom": -10.0}, {"order": "spins opposed in none of the Co–Co pairs at 3.81 Å and all at 9.28 Å", "energy_meV_per_magnetic_atom": -7.2}, {"order": "spins opposed in all of the Co–Co pairs at 3.81 Å and none at 9.28 Å", "energy_meV_per_magnetic_atom": -3.4}, {"order": "parallel spins", "energy_meV_per_magnetic_atom": 0}]}, "structure": {"cell": {"a": 3.812, "c": 9.282}, "sites": [["Zr", "2g", 0, 0.5, 0.2499], ["Co", "1a", 0, 0, 0], ["Ni", "1b", 0.5, 0.5, 0], ["Ni", "2g", 0, 0.5, 0.6269], ["Si", "1c", 0.5, 0.5, 0.5], ["Si", "1d", 0, 0, 0.5], ["Si", "2g", 0, 0.5, 0.8666]], "relaxed_in": "r²SCAN", "starting_structure": "a calculated one from the Alexandria database"}, "ground_state": {"method": "r²SCAN", "program": "dft", "energy_above_hull_meV_per_atom": 6}, "notes_on_the_results": {"notes": ["By their coarse meshes of k-points, the list's energies can be several meV off.", "Spins are opposed in all of the Co–Co pairs at 3.81 Å and in none at 5.39 Å. The spins form alternating (111) layers, 2.6 Å apart.", "This is the lowest state found from eight collinear starts. The list's distances and energies, per Co, are from rougher runs with fewer k-points, on the structure relaxed from parallel spins. With the two compared states relaxed and with the full k-points, this state lies 10.6 meV per Co below parallel spins. The list leaves out further states, from +121 up."]}}